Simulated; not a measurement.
{"formula": "Ba6Mg7F26", "space_group": "Immm", "property": "effective masses", "method": {"name": "r²SCAN without spin–orbit coupling or phonons, as the bare bands' conductivity masses, averaged over each edge's carriers at 300 K", "program": "The DFT code and BoltzTraP2 26.3.1", "known_error": "We have no test on bands as narrow as its holes', whose masses depend strongly on the functional, and whose real carriers often hop as small polarons, while in our tests the electrons' masses of 12 semiconductors were 8% off HSE06's."}, "notes": ["A carrier's mass is the harmonic mean over directions.", "The distance to the next band is the least at one k-point, among the states within 0.1 eV of the edge.", "Values are capped at 50 mₑ. A heavier mass is only rough, and the interpolation's noise can make it far too light.", "Coordinates of k are in the reciprocal axes of the conventional cell.", "The remaining notes are on the crystal's structure and ground state.", "The gap of a halide in r²SCAN is typically 25 to 35% too narrow, by our tests."], "structure": {"cell": {"a": 5.834, "b": 12.132, "c": 15.038}, "sites": [["Ba", "4i", 0, 0, 0.1468], ["Ba", "8l", 0, 0.2395, 0.351], ["Mg", "2b", 0, 0.5, 0.5], ["Mg", "4f", 0.2532, 0.5, 0], ["Mg", "4g", 0, 0.2323, 0], ["Mg", "4j", 0.5, 0, 0.2789], ["F", "4i", 0, 0, 0.4113], ["F", "4j", 0.5, 0, 0.1303], ["F", "4j", 0.5, 0, 0.4108], ["F", "8l", 0, 0.2193, 0.1274], ["F", "8n", 0.2507, 0.1123, 0], ["F", "8n", 0.2562, 0.3367, 0], ["F", "16o", 0.2322, 0.3865, 0.2421]], "relaxed_in": "r²SCAN", "starting_structure": "a calculated one from the Materials Project"}, "values": {"electron_mass_mₑ": 0.53, "electron_masses_by_direction_mₑ": {"along c": 0.51, "along b": 0.53, "along a": 0.55}, "electron_density_of_states_mass_mₑ": 0.52, "effective_density_of_conduction_states_at_300_K_per_cm3": 9.4e+18, "conduction_bottom_at": "Γ", "distance_to_the_next_conduction_band_eV": 0.58, "hole_mass_mₑ": 11, "hole_masses_by_direction_mₑ": {"along b": 4.6, "along a": 28, "along c": "over 50"}, "hole_density_of_states_mass_mₑ": 11, "effective_density_of_valence_states_at_300_K_per_cm3": 9.7e+20, "valence_top_at": "near k = (0, 0, 0.39)", "distance_to_the_next_valence_band_eV": 0.0}, "ground_state": {"method": "r²SCAN", "program": "dft", "energy_above_hull_meV_per_atom": 1, "magnetic_order": "none"}, "notes_on_the_results": {"notes": ["The valence band comes within 0.02 eV of its top at Γ too.", "Holes, whose edge lies at a point near k = (0, 0, 0.39): 4.56 mₑ along b, 27.7 along a and 92 along c, with a harmonic mean of 11.3. Their band comes within 0.02 eV of that edge at Γ, where the gap counts as direct. Their density-of-states mass, with all bands and valleys, is 11.4 mₑ. At the edge's own wavevector, the next band lies 0.12 eV lower. Among the states within 0.1 eV of the edge, that vertical distance falls to zero."]}, "run_times": {"this_property": ["r²SCAN single point with band energies, 5 runs (39 atoms, 24 k-points): from 13 s (bands at 30 k-points) to 73 s (bands at 320 k-points) on 16 vCPUs (AMD EPYC), summing to 3.2 min.", "r²SCAN single point with band energies (39 atoms, 24 k-points, bands at 1 k-point): 20 s on 4 vCPUs (AMD EPYC).", "BoltzTraP2, band interpolation and Boltzmann transport (39 atoms, 15 bands, 204 irreducible k-points): 6 s on 4 vCPUs (AMD EPYC).", "Together these used 53 vCPU-minutes."]}}